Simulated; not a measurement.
{"formula": "Rb2TaCl4F2", "space_group": "C2/m", "property": "relaxed structure and formation energy", "method": {"name": "r²SCAN+rVV10", "program": "dft"}, "notes": ["A learned potential took the relaxation's first steps, and DFT finished it. No distortion of lower symmetry was looked for, except any that an order of spins or orbitals brings, so the crystal may be unstable against one.", "The values with spin–orbit coupling rest on a further run, with no atom moved and the spins started along c. All the others leave it out.", "The hull is built from a list of measured and predicted phases of these elements, in the same method. Most of those were relaxed by a learned potential and then loosely by DFT, which in a few left the potential's cell as it was.", "In our tests the cohesive energies of 22 transition metals missed by 0.4 eV per atom on average, and a compound carries its elements' errors in proportion.", "A label such as Cl1 counts that element's sites, in the structure's order.", "The formation energy is relative to bcc Rb, bcc Ta, Cl₂ molecules and F₂ molecules.", "Our list of phases has no other structure of this formula, so none was compared.", "Its gap is called direct or indirect in the zone of the magnetic cell, which is twice as large as the crystal's primitive cell and folds its bands.", "Without a U, the gap in r²SCAN+rVV10 of a compound with moments on an open d shell can be several times too narrow.", "The magnetic orders were compared without spin–orbit coupling, which is strong on Ta, and can change which is lowest.", "r²SCAN+rVV10 can choose the wrong magnetic order, or give one to a crystal that really has none."], "structure": {"cell": {"a": 8.958, "b": 10.061, "c": 6.73, "beta": 131.56}, "sites": [["Rb", "4g", 0, 0.2181, 0], ["Ta", "2c", 0, 0, 0.5], ["Cl", "4h", 0, 0.2432, 0.5], ["Cl", "4i", 0.2851, 0, 0.9775], ["F", "4i", 0.1674, 0, 0.4175]], "relaxed_in": "r²SCAN+rVV10", "before_relaxation": {"source": "a calculated one, made by putting other elements into a structure from the Materials Project or the Crystallography Open Database and relaxing it with the learned potential PET-OMat", "space_group": "C2/m", "cell": {"a": 9.47, "b": 10.469, "c": 7.013, "beta": 132.41}, "sites": [["Rb", "4g", 0, 0.2194, 0], ["Ta", "2c", 0, 0, 0.5], ["Cl", "4h", 0, 0.2341, 0.5], ["Cl", "4i", 0.2818, 0, 0.9626], ["F", "4i", 0.1545, 0, 0.4113]]}}, "values": {"formation_energy_eV_per_atom": -2.46, "energy_above_hull_meV_per_atom": 14, "cohesive_energy_eV_per_atom": 4.35, "band_gap_eV": 1.41, "gap_is_direct": true, "least_direct_gap_eV": 1.41, "density_g_per_cm3": 3.89, "volume_Å3_per_atom": 25.21, "magnetic_order": "antiferromagnetic", "kind_of_order_is_decided_in_this_method": true, "net_moment_μB_per_formula_unit": 0.0, "formation_energy_with_spin_orbit_eV_per_atom": -2.459, "band_gap_with_spin_orbit_eV": 1.34, "dimensions_of_bonding": 3, "is_polar": false, "nearest_neighbours_Å": {"Ta–F": 1.91, "Ta–Cl": 2.44, "Rb–F": 3.06}, "neighbours": {"Rb": "2 F at 3.06 Å (88° apart) and 8 Cl (4 at 3.37, 2 at 3.40 and 2 at 3.45 Å)", "Ta": "2 F at 1.91 Å (180° apart) and 4 Cl (2 at 2.44 and 2 at 2.45 Å) [TaF₂Cl₄ octahedron]", "Cl1": "1 Ta at 2.45 Å and 4 Rb (2 at 3.37 and 2 at 3.40 Å)", "Cl2": "1 Ta at 2.44 Å and 4 Rb (2 at 3.37 and 2 at 3.45 Å)", "F": "1 Ta at 1.91 Å and 2 Rb at 3.06 Å"}, "lowest_mixture_of_other_formulas": [{"formula": "Rb2TaCl6", "space_group": "I4/mmm", "share_of_atoms": 0.467, "formation_energy_eV_per_atom": -1.995, "structure_is_by_analogy": true}, {"formula": "RbTaF6", "space_group": "R-3", "share_of_atoms": 0.296, "formation_energy_eV_per_atom": -3.549, "structure_is_from": "OQMD"}, {"formula": "RbCl", "space_group": "Pm-3m", "share_of_atoms": 0.133, "formation_energy_eV_per_atom": -2.282, "structure_is_from": "the Materials Project"}, {"formula": "Rb2Ta3Cl9", "space_group": "C2/m", "share_of_atoms": 0.104, "formation_energy_eV_per_atom": -1.812, "structure_is_by_analogy": true}], "energy_above_that_mixture_meV_per_atom": 14}, "notes_on_the_results": {"notes": ["The RbCl in the mixture lies 5 meV per atom below its usual form, which is in space group Fm-3m (COD 9009736)."], "on_the_method": {"known_error": "On compounds with a large volume per atom in our tests, it missed measured formation enthalpies by 0.06 eV per atom and volumes by 1.7% on average. Its competing phases and elements may have used any of our builds. Put on one zero, their energies agreed within 0.13 meV per atom in nine of ten, but about one magnetic run in fifty ended in another state."}}, "run_times": {"relaxation_and_ground_state": ["r²SCAN+rVV10 single point, 5 runs (9 atoms, 48 k-points): from 7 s (light settings) to 23 s (spin-polarised, light settings) on 4 vCPUs (Intel Xeon), summing to 89 s.", "r²SCAN+rVV10 single point, 8 runs (spin-polarised): from 5 s (18 atoms, 24 k-points, light settings) to 28 s (18 atoms, 96 k-points) on 16 vCPUs, summing to 84 s.", "r²SCAN+rVV10 relaxation (9 atoms, 48 k-points, spin-polarised, 6 steps): 15 s on 16 vCPUs (Intel Xeon).", "r²SCAN+rVV10 single point with band energies, 4 runs (18 atoms, spin-polarised): from 12 s (16 k-points, bands at 11 k-points) to 30 s (96 k-points, bands at 21 k-points) on 16 vCPUs, summing to 80 s.", "r²SCAN+rVV10+SOC single point with band energies (18 atoms, 16 k-points, bands at 11 k-points): 25 s on 16 vCPUs (Intel Xeon).", "Together these used 60 vCPU-minutes."]}}